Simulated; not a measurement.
{"property": "capture of carriers at a defect's level", "host": "monoclinic HfO₂", "formula": "HfO2", "space_group": "P2_1/c", "defect": "vanadium (V, which isn't a vacancy) on a site of Hf", "symbol": "V_Hf", "level": "(-1/-2)", "series": ["Capture at the levels of V_Hf in monoclinic HfO₂", "Capture at the (-1/-2) level of V_Hf in monoclinic HfO₂, alone and with a neighbouring defect", "Capture at the (-1/-2) level of defects on a site of Hf in monoclinic HfO₂", "Capture at the (-1/-2) level of V on a cation's site, in several hosts"], "method": "Every value is calculated by DFT, and not measured, in our plane-wave PAW DFT code. Each is under its method's name: the screened hybrid HSE06; DD-r²SCAN, which is r²SCAN with a share of 1/ε∞ = 0.22 of unscreened exact exchange; the middle-range hybrid HISS; or plain r²SCAN, whose gap is too narrow. The cell has 144 sites, on r²SCAN's lattice, with one mean-value k-point and smooth cutoffs centred on 510 eV (HSE06 and HISS) and 540 eV (DD-r²SCAN and r²SCAN). Each charge's start came from a search of many sites, shapes and spins in r²SCAN and HSE06. HSE06 relaxed those starts. To find two states that a downhill path joins, one charge's structure is then given the other charge and relaxed. Each method relaxed both states at those spins, and followed each along the line through the minima, with closed shells kept unpolarised. Lower electronic states were searched for at both minima's structures, and not at the other points. The points take a looser SCF tolerance than the default, which moved a test's energy by under 0.2 meV. Where the carrier leaves its orbital on the defect, the difference of the two curves is extended as a straight line. Levels have Kumagai and Oba's correction (Phys. Rev. B 89, 195205), and count from that method's own band edges. The ions beyond the cell are added, as a second vibration that a point charge displaces, to the relaxation energies, Huang–Rhys factors, light, barriers and cross-sections. Cross-sections follow Alkauskas, Yan and Van de Walle (Phys. Rev. B 90, 075202), on each method's anharmonic curves. All take HSE06's electron–phonon coupling with the bands within 26 meV of the edge, uncorrected for the cell's charge, and a point charge's Sommerfeld factor at HSE06's harmonic mean mass. That analysis is by our own code. There is no spin–orbit coupling, dispersion term, vibrational entropy or narrowing of the gap by vibrations.", "lab_check": {"result": "This kind missed most of the marks that were set before it was compared with measurements. Only its levels passed. The figures are HSE06's, mostly for Si, Ge and GaN, and no gate oxide or silicon nitride was checked.", "levels": "Passed in HSE06 and DD-r²SCAN, and missed in the other two. 55 of 57 were found, and missed by 0.13 eV on average (10% of the gap), and by up to 0.67. DD-r²SCAN's missed by 0.13, HISS's by 0.18 and r²SCAN's by 0.28. Differences within a host missed by 0.14 eV, which is 90% of their mean size, though those over 0.2 eV had the right sign in 93% of pairs. The only three in oxides (Ga₂O₃ and ZnO) were all about 0.4 eV too shallow (34 to 71% of their depth). HSE06's gaps of GaN and AlN are 8% too narrow, and the other hybrids' 5 to 16% too wide. Oxides' gaps may be further off.", "relaxation_energies": "Missed. 20 were too large by 0.17 eV on average (53% of the measured mean), as an offset and not a factor, and the other hybrids' were larger still. In GaN about 0.07 eV of that comes from how the measured ones are defined. Changes within a host were good to 28%, and those over 0.1 eV had the right sign in 96% of pairs. Ten phonon energies were 37% too low, largely as they leave out the ions beyond the cell.", "light": "Missed. All 16 energies were too low, by 0.45 eV on average (17%; DD-r²SCAN's missed by 12% and HISS's by 11%) and by up to 1.3 in ZnO, though changes over 0.2 eV within a host all had the right sign. Ten widths in GaN were within 11% on average, but their order was unreliable.", "cross_sections": "Missed badly. 30 of 44 got a value. The 16 that release under three times their relaxation energy were off by a median factor of 10, and by up to 10⁵. The other 14 were off by a median factor of about 6,000, and by up to 10¹⁰ or more, nearly all too low, as were all 7 at attractive centres.", "barriers": "Missed. The cross-sections' own had a value for only 11, which missed by 0.02 eV on average, or as much as their size. Of the 16 classical barriers on the curves, 8 were under 0.1 eV, and the rest were 0.12 to 2.3 eV. So a high barrier or a small cross-section here doesn't show that the real capture is slow."}, "known_error": "A random sample, of 69 levels of 25 defects, was repeated in HSE06 in a cell about twice as large, at one k-point. In gaps over 2 eV the levels moved by 0.3% of the gap on average, the relaxation energies by 1.5% of their mean and the barriers by 5% of theirs. In narrower gaps those were 1.3%, 7% and 27%, the last mostly in a few cases. Cross-sections typically moved under twofold, but at worst by over 10⁵ (in Ge). By the later, fuller set of those repeats, about one in nine distances between the minima, and one in seven Huang–Rhys factors, moved by 10% or more. Searching 26 crossings in all coordinates changed their barriers by about 20% of their mean, and lowered 5 by over 0.1 eV. In a small cell, VASP's HSE06 repeated 172 sums of the two relaxation energies to 0.3% of their mean in the wider gaps, and to 0.5% in the narrower. In one more it ended in another electronic state, and was 55% higher. A barrier that rests on an extended curve is rough. Searching 47 defects again, with three times the random moves, found a state that was over 0.1 eV lower at 5 of their 154 stable charges (3%), all in oxides.", "definitions": "Q is the mass-weighted distance along the straight line from the higher charge's minimum (x = 0) to the lower's (x = 1). A charge's relaxation energy is its energy at the other's structure above its own minimum. Its phonon energy is from the cell's curvature along Q about that minimum, and its Huang–Rhys factor counts the phonons in its relaxation. A barrier on the curves is the least classical energy at which the two states meet, with the carrier at its band's edge. Tunnelling or a crossing off the line can make a real activation energy far lower, and a repulsive centre's field adds to it. Marcus's is (released − λ)²/4λ, for the mean relaxation energy λ, where the two are within twofold. A capture is inverted if it releases more than the final charge's relaxation energy. Light's energies are vertical ones, between the level and that band's edge. They're given where they lie in the gap and both charges keep the carrier on the defect, and don't show that it glows. A width is at half height, for a Gaussian. It takes one vibration along the line for all those in the cell, and so is narrower than they would give wherever soft and stiff ones both take part. A cross-section is for direct capture by many phonons alone, into one final structure, and is the coefficient over √(3kT/m), with the density-of-states mass. It leaves out capture through excited or hydrogen-like states, other vibrations, Auger capture and light, so a real one can be far larger. The carrier is taken to be in its band, though many oxides trap holes by themselves. A host's atom between the sites, with an empty site beside it, has sometimes just swung aside by about 1 Å, with its bonds whole. A small v is a vacancy.", "notes_with_values_in_HSE06_unless_they_name_another_method": ["In this host HSE06 traps a hole with no defect, about 0.11 eV from its band's edge. So a defect binds one only by as much as its level is deeper than that."], "band_gap_eV": {"HSE06": 5.72, "DD-r²SCAN": 6.58, "HISS": 6.58, "r²SCAN": 4.59}, "level_above_valence_band_eV": {"HSE06": 4.65, "DD-r²SCAN": 4.95, "HISS": 5.1, "r²SCAN": 3.93}, "distance_between_the_minima_u½Å": {"HSE06": 2.18, "DD-r²SCAN": 2.13, "HISS": 2.06, "r²SCAN": 2.22}, "longest_move_of_an_atom_Å": {"HSE06": 0.22, "DD-r²SCAN": 0.21, "HISS": 0.21, "r²SCAN": 0.22}, "part_of_each_relaxation_energy_from_ions_beyond_the_cell_eV": 0.28, "states": [{"charge": -1, "net_spin_μB": 2, "structure_in_HSE06": "One V lies on a 7-fold site of Hf, with 7 O at 2.01 to 2.30 Å.", "relaxation_energy_eV": {"HSE06": 1.08, "DD-r²SCAN": 1.12, "HISS": 1.17, "r²SCAN": 0.99}, "phonon_energy_meV": {"HSE06": 40, "DD-r²SCAN": 42, "HISS": 44, "r²SCAN": 37}, "Huang_Rhys_factor": {"HSE06": 23.0, "DD-r²SCAN": 23.0, "HISS": 23.0, "r²SCAN": 22.0}}, {"charge": -2, "net_spin_μB": 3, "structure_in_HSE06": "One V lies on a 7-fold site of Hf, with 6 O at 2.04 to 2.28 Å.", "relaxation_is_a_rough_one_from_an_extended_curve_in": "r²SCAN", "relaxation_energy_eV": {"HSE06": 1.13, "DD-r²SCAN": 1.17, "HISS": 1.22, "r²SCAN": 0.98}, "phonon_energy_meV": {"HSE06": 37, "DD-r²SCAN": 39, "HISS": 42, "r²SCAN": 34}, "Huang_Rhys_factor": {"HSE06": 26.0, "DD-r²SCAN": 26.0, "HISS": 26.0, "r²SCAN": 24.0}}], "electron_capture": {"reaction": "V_Hf(-1) + e⁻ → V_Hf(-2)", "centre": "repulsive", "energy_released_eV": {"HSE06": 1.07, "DD-r²SCAN": 1.63, "HISS": 1.48, "r²SCAN": 0.66}, "barrier_rests_on_an_extended_curve_in": "r²SCAN", "barrier_on_the_curves_eV": {"HSE06": 0.0, "DD-r²SCAN": 0.04, "HISS": 0.01, "r²SCAN": 0.03}, "Marcus's_barrier_eV": {"HSE06": 0.0, "DD-r²SCAN": 0.05, "HISS": 0.02, "r²SCAN": 0.03}, "emitted_light_eV": {"DD-r²SCAN": 0.45, "HISS": 0.26}, "absorbed_light_that_frees_the_carrier_eV": {"HSE06": 2.16, "DD-r²SCAN": 2.75, "HISS": 2.64, "r²SCAN": 1.64}, "doubts_on_the_cross_section": "The coupling along the line is very weak, as it is where symmetry forbids it, so other vibrations, or a band just past the edge, may carry the capture.", "direct_multiphonon_cross_section_at_300_K_cm²": {"HSE06": 1.5e-18, "DD-r²SCAN": 5.5e-19, "HISS": 1e-18, "r²SCAN": 6.3e-19}, "its_range_among_the_hybrids_in_decades": 0.4, "in_HSE06": {"coupling_eV_per_u½Å": 0.0039, "coupling_taken_at": "V_Hf(-2)", "Sommerfeld_factor_at_300_K": 0.009, "coefficient_at_300_K_cm³_per_s": 1.4e-11, "cross_section_cm²": {"150 K": 4.4e-19, "450 K": 2.4e-18}, "its_activation_energy_near_300_K_eV": 0.04}}, "hole_capture": {"reaction": "V_Hf(-2) + h⁺ → V_Hf(-1)", "centre": "attractive", "energy_released_eV": {"HSE06": 4.65, "DD-r²SCAN": 4.95, "HISS": 5.1, "r²SCAN": 3.93}, "barrier_rests_on_an_extended_curve_in": "HSE06, DD-r²SCAN, HISS and r²SCAN", "barrier_on_the_curves_eV": {"HSE06": "over 2.5", "DD-r²SCAN": "over 2.5", "HISS": "over 2.5", "r²SCAN": "over 2.5"}, "Marcus's_barrier_eV": {"HSE06": "over 2.5", "DD-r²SCAN": "over 2.5", "HISS": "over 2.5", "r²SCAN": 2.21}, "emitted_light_eV": {"HSE06": 3.56, "DD-r²SCAN": 3.83, "HISS": 3.93, "r²SCAN": 2.94}, "its_width_at_0_K_eV": {"HSE06": 0.53, "DD-r²SCAN": 0.54, "HISS": 0.56, "r²SCAN": 0.5}, "absorbed_light_that_frees_the_carrier_eV": {"DD-r²SCAN": 6.13, "HISS": 6.32}, "doubts_on_the_cross_section": "In HSE06 the capture releases over three times its relaxation energy, where one vibration gives far too little, and other routes usually take over. The coupling along the line is very weak, as it is where symmetry forbids it, so other vibrations, or a band just past the edge, may carry the capture. An attractive centre often captures much faster through its hydrogen-like states.", "direct_multiphonon_cross_section_at_300_K_cm²": {"HSE06": "under 1e-24", "DD-r²SCAN": "under 1e-24", "HISS": "under 1e-24", "r²SCAN": "under 1e-24"}, "in_HSE06": {"coupling_eV_per_u½Å": 0.0004, "coupling_taken_at": "V_Hf(-1)", "Sommerfeld_factor_at_300_K": 30.0}}, "agreement_between_methods": {"the_level_lies": {"in the gap's upper half": "HSE06, DD-r²SCAN, HISS and r²SCAN"}, "the_lower_barrier_on_the_curves_is": {"the electron's": "HSE06, DD-r²SCAN, HISS and r²SCAN"}, "the_electron's_capture_is": {"not inverted": "HSE06 and r²SCAN", "inverted": "DD-r²SCAN and HISS"}, "the_hole's_capture_is": {"inverted": "HSE06, DD-r²SCAN, HISS and r²SCAN"}, "range_of_λ_among_the_hybrids_as_percent_of_its_mean": 7}, "atoms_in_HSE06": {"orbital_that_takes_the_carrier": "By Löwdin's projections at x = 0.5 and one k-point, which can make like atoms differ, it has 85% on V1 (mostly d), and 0% on the half of the atoms that is furthest from the defect.", "bonds_and_near_distances_that_change_most_Å_from_-1_to_-2": ["O7–V1 2.302 → 2.675", "O4–V1 2.140 → 2.269", "O5–V1 2.175 → 2.284", "O2–V1 2.037 → 2.143", "Hf1–O7 2.182 → 2.122", "Hf2–O1 2.022 → 1.966"], "columns": "atom | place at x = 0, in Å from the defect's middle | move to x = 1, in Å | moments at x = 0 and 1, in μB | Bader charges likewise", "nearest_atoms": ["V1 | 0.00 0.00 0.00 | 0.05 -0.08 0.12 | 1.83 2.62 | 2.02 1.56", "O1 | 1.68 -1.08 0.21 | 0.12 -0.04 0.03 | 0.02 0.04 | -1.33 -1.35", "O2 | 1.16 1.48 -0.78 | -0.02 0.04 0.00 | 0.03 0.03 | -1.33 -1.35", "O3 | 0.73 0.68 1.78 | 0.03 0.00 0.14 | 0.01 0.03 | -1.33 -1.35", "O4 | -1.58 1.11 0.93 | -0.07 0.04 0.04 | 0.01 0.03 | -1.39 -1.41", "O5 | -0.65 -1.46 -1.48 | -0.04 -0.02 -0.06 | 0.01 0.03 | -1.39 -1.40", "O6 | -1.09 -1.55 1.14 | -0.04 -0.05 0.03 | 0.01 0.03 | -1.39 -1.40", "O7 | -1.16 1.05 -1.68 | -0.12 0.11 -0.15 | 0.00 0.03 | -1.39 -1.39", "Hf1 | -2.20 2.55 -0.49 | 0.01 -0.01 -0.01 | 0.01 0.01 | 2.77 2.77", "Hf2 | 2.86 -2.56 -0.49 | 0.03 -0.02 0.00 | 0.01 0.02 | 2.76 2.74"]}, "curves_in_HSE06": {"columns": "x | Q in u½Å | the cell's energy in eV above its own minimum, of V_Hf(-1) | of V_Hf(-2). Brackets mark a point that the curve leaves out, as one charge's electrons are changing their state there or before it, and a dash one that wasn't obtained.", "points": ["-1.42 | -3.10 | 2.659 | –", "-1.11 | -2.41 | 1.445 | –", "-0.77 | -1.67 | 0.634 | –", "-0.40 | -0.88 | 0.160 | (1.555)", "0.00 | 0.00 | 0.000 | 0.848", "0.25 | 0.54 | 0.055 | 0.470", "0.50 | 1.09 | 0.212 | 0.206", "0.75 | 1.63 | 0.462 | 0.051", "1.00 | 2.18 | 0.800 | 0.000", "1.41 | 3.08 | 1.538 | 0.133", "1.88 | 4.10 | 2.621 | 0.589", "2.38 | 5.18 | 4.010 | 1.388", "2.91 | 6.33 | (5.763) | 2.588"]}, "host_crystal": {"primitive_cell_Å": ["5.1136 0.0000 -0.0068", "0.0000 5.1816 0.0000", "-0.8647 0.0000 5.2237"], "supercell_matrix": [[-1, 2, -1], [1, 2, 1], [2, -1, -1]], "nearest_image_Å": 12.4, "means_over_directions_in_r²SCAN": {"optical_permittivity": 4.55, "static_permittivity": 17.6, "mean_longitudinal_optical_phonon_meV": 83}, "masses_of_one_band_and_valley_in_HSE06": {"electron": {"density_of_states": 1.6, "harmonic_mean": 1.3}, "hole": {"density_of_states": 3.1, "harmonic_mean": 2.7}}}, "run_times": ["HSE06 relaxation and search for lower electronic states in our DFT code, 3 runs (144 atoms): 30 to 44 s each on one H200.", "HSE06 in our DFT code: both charges' relaxations, the points of both curves, and the searches for lower electronic states (144 atoms): 312 s on one H200.", "HSE06 relaxation of the perfect supercell, and band edges in the primitive cell, in our DFT code (144 atoms): 19 s on one H200.", "HSE06 electron–phonon couplings with the band edges in our DFT code (144 atoms): 233 s on one H200.", "DD-r²SCAN in our DFT code: both charges' relaxations, the points of both curves, and the searches for lower electronic states (144 atoms): 386 s on one H200.", "DD-r²SCAN relaxation of the perfect supercell, and band edges in the primitive cell, in our DFT code (144 atoms): 17 s on one H200.", "HISS in our DFT code: both charges' relaxations, the points of both curves, and the searches for lower electronic states (144 atoms): 424 s on one H200.", "HISS relaxation of the perfect supercell, and band edges in the primitive cell, in our DFT code (144 atoms): 49 s on one H200.", "r²SCAN in our DFT code: both charges' relaxations, the points of both curves, and the searches for lower electronic states (144 atoms): 1,673 s on 32 vCPUs (AMD EPYC).", "r²SCAN relaxation of the perfect supercell, and band edges in the primitive cell, in our DFT code (144 atoms): 20 s on 32 vCPUs (AMD EPYC)."]}